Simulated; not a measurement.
{"formula": "MnNbPdSe4", "space_group": "Cm", "property": "magnetic ground state among collinear orders", "method": {"name": "r²SCAN", "program": "dft", "known_error": "On metals of V to Ni other than oxides and halides in our tests, it told rightly whether a magnet has a net moment or is an antiferromagnet in 82 of 96, made strong magnets' net moments 14% too large on average, and gave moments to 13 of 22 that have no magnetic order. Its competing phases and elements may have used any of our builds. Put on one zero, their energies agreed within 0.13 meV per atom in nine of ten, but about one magnetic run in fifty ended in another state."}, "notes": ["The moments are spins alone, and a site's is that within a sphere whose radius is about 0.4 of its atom's shortest bond.", "Plain r²SCAN's moments in the antiferromagnetic metals that we tested were about right where the measured ones are large, but 1 to 2 μB too high where those are about 2 μB or less. Plain r²SCAN also gives moments, small or large, to many metals that have no magnetic order.", "Without a U, r²SCAN can turn an insulating sulfide or selenide with moments into a metal, as r²SCAN did GaV₄S₈ in our tests, though most such metals had no gap in HSE06 either."], "caution": "Some of these results are doubtful; see the notes after them.", "values": {"magnetic_order": "antiferromagnetic", "kind_of_order_is_decided_in_this_method": true, "net_moment_μB_per_formula_unit": 0.0, "site_moments_μB": {"Mn": [4.15, -4.15], "Pd": [0.03, -0.03], "Nb": [0.04, -0.04]}, "list_of_orders": [{"order": "spins opposed in all of the Mn–Mn pairs at 3.56 Å, half at 6.73 Å, half at 7.09 Å and none at 7.12 Å", "energy_meV_per_magnetic_atom": -16.2}, {"order": "the ground state's order (spins opposed in all of the Mn–Mn pairs at 3.56 Å, none at 6.73 Å, half at 7.09 Å and none at 7.12 Å)", "energy_meV_per_magnetic_atom": -15.5}, {"order": "spins opposed in all of the Mn–Mn pairs at 3.56 Å, all at 6.73 Å, half at 7.09 Å and none at 7.12 Å", "energy_meV_per_magnetic_atom": -14.2}, {"order": "spins opposed in half of the Mn–Mn pairs at 3.56 Å, none at 6.73 Å, 1/4 at 7.09 Å and all at 7.12 Å", "energy_meV_per_magnetic_atom": -7.1}, {"order": "parallel spins", "energy_meV_per_magnetic_atom": 0}]}, "structure": {"cell": {"a": 13.757, "b": 3.532, "c": 6.754, "beta": 116.57}, "sites": [["Mn", "2a", 0, 0, 0], ["Pd", "2a", 0.2258, 0, 0.1184], ["Nb", "2a", 0.7455, 0, 0.7857], ["Se", "2a", 0.0959, 0, 0.7038], ["Se", "2a", 0.3648, 0, 0.7018], ["Se", "2a", 0.6354, 0, 0.2719], ["Se", "2a", 0.8709, 0, 0.1914]], "relaxed_in": "r²SCAN", "starting_structure": "a calculated one from the Open Quantum Materials Database"}, "ground_state": {"method": "r²SCAN", "program": "dft", "energy_above_hull_meV_per_atom": 118}, "notes_on_the_results": {"notes": ["By their coarse meshes of k-points, the list's energies can be several meV off.", "Spins are opposed in all of the Mn–Mn pairs at 3.53 Å. The spins form alternating (110) layers, 3.4 Å apart.", "This is the lowest state found from eight collinear starts. The list's distances and energies, per Mn, are from rougher runs with fewer k-points, on the structure relaxed from parallel spins. With the two compared states relaxed and with the full k-points, this state lies 22 meV per Mn below parallel spins. The order that is lowest in the list has no final run to set against this one, so the pattern of the opposed spins is in doubt. The list leaves out further states, from +11.0 up.", "In its magnetic order, a distortion shifts atoms by up to 0.01 Å, which is averaged out in the structure that is given."]}}